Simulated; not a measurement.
{"formula": "CsRb3H4", "space_group": "I4/mmm", "property": "effective masses", "method": {"name": "r²SCAN+rVV10 without spin–orbit coupling or phonons, as the bare bands' conductivity masses, averaged over each edge's carriers at 300 K", "program": "The DFT code and BoltzTraP2 26.3.1", "known_error": "In our tests against HSE06 with spin–orbit coupling, r²SCAN's mean masses were 8% off for the electrons of 12 semiconductors and 13% off for the holes of nine, which were mostly too light."}, "notes": ["A carrier's mass is the harmonic mean over directions.", "The distance to the next band is the least at one k-point, among the states within 0.1 eV of the edge.", "Coordinates of k are in the reciprocal axes of the conventional cell.", "The remaining notes are on the crystal's structure and ground state.", "The gap in r²SCAN+rVV10 is typically 20 to 30% too narrow, by our tests."], "values": {"electron_mass_mₑ": 0.5, "electron_masses_by_direction_mₑ": {"in the ab plane": 0.5, "along c": 0.49}, "electron_density_of_states_mass_mₑ": 0.79, "effective_density_of_conduction_states_at_300_K_per_cm3": 1.8e+19, "conduction_bottom_at": "zone-boundary point k = (0.5, 0.5, 0)", "distance_to_the_next_conduction_band_eV": 0.28, "hole_mass_mₑ": 0.97, "hole_masses_by_direction_mₑ": {"in the ab plane": 0.87, "along c": 1.2}, "hole_density_of_states_mass_mₑ": 1.5, "effective_density_of_valence_states_at_300_K_per_cm3": 4.4e+19, "valence_top_at": "zone-boundary point k = (0.5, 0.5, 0)", "distance_to_the_next_valence_band_eV": 0.14}, "structure": {"cell": {"a": 6.053, "c": 12.063}, "sites": [["Cs", "2a", 0, 0, 0], ["Rb", "2b", 0, 0, 0.5], ["Rb", "4d", 0, 0.5, 0.25], ["H", "4c", 0, 0.5, 0], ["H", "4e", 0, 0, 0.2601]], "relaxed_in": "r²SCAN+rVV10", "starting_structure": "a calculated one from the Alexandria database"}, "ground_state": {"method": "r²SCAN+rVV10", "program": "dft", "energy_above_hull_meV_per_atom": 10, "magnetic_order": "none"}, "run_times": {"this_property": ["r²SCAN+rVV10 single point with band energies, 2 runs (8 atoms, 75 k-points): 8 s (bands at 30 k-points) and 9 s (bands at 32 k-points) on 4 vCPUs (Intel Xeon).", "r²SCAN+rVV10 single point with band energies, 4 runs (8 atoms, 75 k-points): from 4 s (bands at 109 k-points) to 12 s (bands at 320 k-points) on 16 vCPUs, summing to 33 s.", "BoltzTraP2, band interpolation and Boltzmann transport (8 atoms, 6 bands, 263 irreducible k-points): 13 s on 4 vCPUs (AMD EPYC).", "Together these used 11 vCPU-minutes."]}}